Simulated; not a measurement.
{"formula": "NdPd2O4", "space_group": "I4_1/a", "property": "Bader charges", "method": {"name": "r²SCAN, with Bader's analysis of the density", "program": "our DFT code", "known_error": "In our tests on ten compounds of lanthanides with 4f in the core, our DFT code's charge on the lanthanide was 0.03 to 0.08 e higher than VASP's, and no other element's differed by more."}, "notes": ["A Bader charge is not an oxidation state: in a salt it's usually smaller, and in an alloy it also counts how the atoms share the space.", "Our own script averages the atoms' charges, and gives any maximum of the density on a bond between two like atoms of a non-metal or metalloid to those atoms.", "Electrons between the atoms, as in an electride, count as an atom's unless the density has a maximum there.", "The remaining notes are on the crystal's structure and ground state.", "Nd is calculated as trivalent, with its 4f electrons held in the core, so their moment and levels are left out. Its PAW file is pslibrary's, regenerated with an added f projector that was set by agreement with VASP."], "values": {"mean_charges_e": {"Nd": 2.25, "Pd": 1.02, "O": -1.07}, "mean_basin_volumes_Å3": {"Nd": 15.4, "Pd": 13.8, "O": 11.2}}, "structure": {"origin_choice": 2, "cell": {"a": 5.87, "c": 10.19}, "sites": [["Nd", "4a", 0, 0.25, 0.125], ["Pd", "8d", 0, 0, 0.5], ["O", "16f", 0.1496, 0.0492, 0.3243]], "relaxed_in": "r²SCAN", "starting_structure": "a calculated one from the Materials Project"}, "ground_state": {"method": "r²SCAN", "program": "our DFT code", "energy_above_hull_meV_per_atom": 0, "magnetic_order_without_4f_moments": "none"}, "run_times": {"this_property": ["Our DFT code, r²SCAN single point with Bader charges (14 atoms, 576 k-points, spin-polarised): 47 s on 16 vCPUs (AMD EPYC)."]}}